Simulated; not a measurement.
{"formula": "SrMgNi4", "space_group": "F-43m", "property": "magnetic ground state among collinear orders", "method": {"name": "r²SCAN", "program": "dft", "known_error": "On metals of V to Ni other than oxides and halides in our tests, it told rightly whether a magnet has a net moment or is an antiferromagnet in 82 of 96, made strong magnets' net moments 14% too large on average, and gave moments to 13 of 22 that have no magnetic order. Its competing phases and elements may have used any of our builds. Put on one zero, their energies agreed within 0.13 meV per atom in nine of ten, but about one magnetic run in fifty ended in another state."}, "notes": ["The moments are spins alone, and a site's is that within a sphere whose radius is about 0.4 of its atom's shortest bond.", "Moments that are too large can reverse the polarisation's sign, as they do in iron.", "In our tests r²SCAN made most magnetic metals' net moments too large, a few by over half. A weak moment can be several times too large, and even a large one may not be real."], "caution": "Some of these results are doubtful; see the notes after them.", "values": {"magnetic_order": "ferromagnetic", "kind_of_order_is_decided_in_this_method": true, "net_moment_μB_per_formula_unit": 1.46, "magnetisation_T": 0.19, "site_moments_μB": {"Ni": 0.42}, "spin_polarisation_at_fermi_level_percent": -61, "list_of_orders": [{"order": "parallel spins", "energy_meV_per_magnetic_atom": 0}, {"order": "no moments", "energy_meV_per_magnetic_atom": 12.6}]}, "structure": {"cell": {"a": 7.09}, "sites": [["Sr", "4a", 0, 0, 0], ["Mg", "4c", 0.25, 0.25, 0.25], ["Ni", "16e", 0.6235, 0.6235, 0.6235]], "relaxed_in": "r²SCAN", "starting_structure": "a calculated one from the Alexandria database"}, "ground_state": {"method": "r²SCAN", "program": "dft", "energy_above_hull_meV_per_atom": 121}, "notes_on_the_results": {"notes": ["By their coarse meshes of k-points, the list's energies can be several meV off.", "The polarisation is averaged over about 0.1 eV, and is negative since it favours the minority spin.", "DFT often gives a metal weak moments that the real one lacks, so this one's may not be real.", "This is the lowest state found from eight collinear starts. The list's distances and energies, per Ni, are from rougher runs with fewer k-points, on the structure relaxed from parallel spins. With the full k-points, and relaxed only where that promised a gain, the best other state lies 15.4 meV per Ni higher."]}}